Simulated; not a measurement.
{"formula": "Li2BaMg(PO4)2", "space_group": "P-3", "property": "Seebeck coefficient against doping and temperature", "of": {"carriers": "holes"}, "method": {"name": "Boltzmann equation at a constant relaxation time, on HSE06's bands with spin–orbit coupling, as our own script fitted them to its levels and r²SCAN's", "program": "The DFT code and BoltzTraP2 26.3.1", "known_error": "In our only tests with gaps over 1 eV in r²SCAN, on three oxides and TiCoSb, whose gaps reach 2.2 eV, it fell short of all 14 measured coefficients, typically by a third."}, "notes": ["BoltzTraP2 interpolated the bands from 150 k-points that symmetry leaves distinct, and misses further points near the edges by about 1 meV.", "Each mass is that of one parabolic band with as many holes and the same conductivity or Seebeck coefficient.", "The values without an axis are for grains of all orientations side by side.", "While one sign of carrier conducts, the coefficient depends on how the relaxation time changes with energy, and not on its length. The second set of values has scattering in proportion to the density of states, which in doped crystals missed measurements by more, nearly always falling short, and sometimes had the wrong sign.", "Doping only moves the Fermi level in the static crystal's bands, which is crude at 10²¹ per cm³. Phonon drag and polarons are left out, and whether the crystal can be so doped or so heated isn't calculated.", "The remaining notes are on the crystal's structure and ground state.", "The gap in r²SCAN is typically 20 to 30% too narrow, by our tests."], "caution": "Some of these results are doubtful; see the notes after them.", "values": {"net_doping_per_cm3": [1e+18, 1e+19, 1e+20, 1e+21], "seebeck_coefficient_microvolt_per_K": {"300 K": [750, 552, 358, 185], "600 K": [835, 636, 438, 242], "900 K": [864, 665, 467, 268]}, "seebeck_coefficient_with_scattering_by_density_of_states_microvolt_per_K": {"300 K": [628, 431, 240, 98], "600 K": [767, 569, 372, 191], "900 K": [826, 628, 430, 238]}, "seebeck_coefficient_by_axis_microvolt_per_K": {"a": {"300 K": [744, 546, 352, 179], "600 K": [829, 630, 432, 236], "900 K": [857, 659, 460, 262]}, "c": {"300 K": [774, 576, 382, 206], "600 K": [855, 657, 459, 262], "900 K": [882, 684, 485, 286]}}, "conductivity_over_relaxation_time_1e18_per_ohm_m_s": {"300 K": [0.006, 0.06, 0.6, 5.5], "600 K": [0.0046, 0.046, 0.46, 4.4], "900 K": [0.0036, 0.036, 0.36, 3.5]}, "conductivity_over_relaxation_time_by_axis_1e18_per_ohm_m_s": {"a": {"300 K": [0.0073, 0.073, 0.72, 6.6], "600 K": [0.0053, 0.053, 0.53, 5.0], "900 K": [0.0041, 0.041, 0.41, 3.9]}, "c": {"300 K": [0.0035, 0.035, 0.35, 3.5], "600 K": [0.0032, 0.032, 0.32, 3.1], "900 K": [0.0028, 0.028, 0.28, 2.7]}}, "fermi_level_below_the_valence_band_top_eV": {"300 K": [-0.15, -0.09, -0.03, 0.04], "600 K": [-0.37, -0.25, -0.14, -0.01], "900 K": [-0.62, -0.44, -0.26, -0.08]}, "conductivity_mass_in_electron_masses": {"300 K": [4.7, 4.7, 4.7, 5.1], "600 K": [6.2, 6.2, 6.2, 6.5], "900 K": [7.7, 7.7, 7.8, 8.0]}, "seebeck_mass_in_electron_masses": {"300 K": [7.3, 7.3, 7.5, 8.4], "600 K": [7.0, 7.0, 7.0, 6.9], "900 K": [5.8, 5.9, 5.8, 5.7]}, "highest_power_factor_over_relaxation_time_1e10_W_per_m_K2_s": {"300 K": 19, "600 K": 26, "900 K": 25}, "doping_at_that_power_factor_per_cm3": {"300 K": 1e+21, "600 K": 1e+21, "900 K": 1e+21}, "seebeck_coefficient_at_that_power_factor_microvolt_per_K": {"300 K": 185, "600 K": 242, "900 K": 268}, "gap_of_these_bands_eV": 7.86}, "structure": {"cell": {"a": 5.04, "c": 7.069}, "sites": [["Li", "2d", "1/3", "2/3", 0.2608], ["Ba", "1a", 0, 0, 0], ["Mg", "1b", 0, 0, 0.5], ["P", "2d", "1/3", "2/3", 0.7495], ["O", "2d", "1/3", "2/3", 0.9671], ["O", "6g", 0.0615, 0.3599, 0.6795]], "relaxed_in": "r²SCAN", "starting_structure": "a calculated one from the Materials Project"}, "ground_state": {"method": "r²SCAN", "program": "dft", "energy_above_hull_meV_per_atom": 0, "magnetic_order": "none"}, "notes_on_the_results": {"notes": ["The bands are r²SCAN's, corrected by a fit to HSE06's own levels at 56 k-points. Near the edges the fit misses a point that is left out of it by about 1 meV, on average.", "The bands have a gap of 7.86 eV, against a gap of 6.79 eV in r²SCAN with spin–orbit coupling.", "Within 0.3 eV of their top, the valence bands have maxima at A (one valley), at A (one valley, 0.05 eV lower), at a point near k = (0.33, 0.33, 0.02) (2 valleys, 0.06 eV lower) and at M (3 valleys, 0.21 eV lower). Here k is in the reciprocal axes of the conventional cell. Valleys with a barrier of under 15 meV between them count as one.", "The highest power factor is sought among the dopings of 10¹⁷ to 10²¹ per cm³ that give the coefficient the carriers' own sign, and leave the Fermi level within 0.5 eV of the gap. At 300, 600 and 900 K it is still rising at one of those limits."]}, "run_times": {"this_property": ["r²SCAN+SOC single point with band energies, 5 runs (14 atoms, 72 k-points): from 7 s (bands at 4 k-points) to 24 s (bands at 107 k-points) on 16 vCPUs (AMD EPYC), summing to 69 s.", "Gaussian-process model of a hybrid's correction to the bands, 3 runs: 1 to 2 s each on 4 vCPUs (AMD EPYC), summing to 4 s.", "HSE06+SOC single point with band energies, 2 runs (14 atoms, 24 k-points, light settings): 80 s (bands at 20 k-points) and 1.9 min (bands at 28 k-points) on 16 vCPUs (AMD EPYC).", "BoltzTraP2, band interpolation and Boltzmann transport (14 atoms, 8 bands, 150 irreducible k-points): 5 s on 4 vCPUs (Intel Xeon).", "BoltzTraP2, band interpolation and search for valleys (14 atoms, 8 bands, 150 irreducible k-points): 2 s on 4 vCPUs (Intel Xeon).", "Together these used 71 vCPU-minutes."]}}